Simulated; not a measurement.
{"formula": "Ag2MgGaF7", "space_group": "Imma", "property": "vacancy", "of": {"defect": "Ag vacancy", "site": ["Ag", "4c", 0.25, 0.25, 0.25], "charge": 0}, "method": {"name": "r²SCAN supercell, relaxed in a fixed cell", "program": "dft", "known_error": "In 25 pure metals the vacancy's energy was 0.3 eV from the measured one on average and up to 1.1 eV off, and five vacancies other than O's in compounds with a gap were 0.2 to 1.1 eV too low; no alloy or metallic compound was checked, and of magnetic compounds only two oxides, whose O vacancies were 0.3 and 0.9 eV too high."}, "notes": ["It is in a supercell of 88 atoms that repeats every 10.6 Å.", "In the compound the chemical potential of Ag is at most its element's, and wherever it is lower, the vacancy costs less by as much.", "Only the neutral defect was calculated, though in a crystal with a gap a charged one may cost less.", "An element's sites are numbered in the order in which the structure lists them.", "The remaining notes are on the crystal's structure and ground state.", "r²SCAN puts Cu's and Ag's filled d levels too high, so such a compound's gap is typically 1 to 2 eV too narrow, and can close."], "caution": "Some of these results are doubtful; see the notes after them.", "structure": {"cell": {"a": 7.255, "b": 10.188, "c": 7.671}, "sites": [["Ag", "4a", 0, 0, 0], ["Ag", "4c", 0.25, 0.25, 0.25], ["Mg", "4d", 0.25, 0.25, 0.75], ["Ga", "4b", 0, 0, 0.5], ["F", "4e", 0, 0.25, 0.8454], ["F", "8h", 0, 0.0919, 0.2831], ["F", "16j", 0.1882, 0.1141, 0.5744]], "relaxed_in": "r²SCAN", "starting_structure": "a calculated one from the Materials Cloud three-dimensional crystals database, as copied in the data set Massive Atomic Diversity"}, "values": {"formation_energy_with_its_atom_put_in_its_element_eV": 0.97, "the_same_with_no_atom_moved_eV": 1.4, "element_as": "fcc Ag (space group Fm-3m)", "change_of_net_moment_muB": 1.0}, "ground_state": {"method": "r²SCAN", "program": "dft", "energy_above_hull_meV_per_atom": 0, "magnetic_order": "none"}, "notes_on_the_results": {"notes": ["Of the sites that DFT relaxed, the cheapest is Ag2.", "Relaxing moves the nearest atoms: 8 F by 0.12 Å outwards on average.", "The crystal's gap in r²SCAN is 2.21 eV, and the vacancy leaves 1.0 holes in the valence band or near it. Electrons or holes crowd the band of so small a cell, and an estimate of that, 0.11 eV, has been taken off the energy. Even so, the vacancy's energy can lie 0.5 eV from a lone one's.", "Many real oxides, nitrides and halides trap a hole on one or two anions beside a cation's vacancy, and a functional without exact exchange tends to spread it. So such a vacancy's empty levels may lie much deeper in the gap, and nothing here shows that it is a shallow acceptor.", "A learned potential (PET-OMat) gave DFT its first guesses, and found no other low minimum by pushing the atoms around this vacancy. Also relaxed: Ag1, 0.12 eV higher (its largest move is Ag's 0.35 Å)."]}, "run_times": {"this_property": ["The learned potential PET-OMat, relaxations of a supercell with a vacancy (87 atoms, 2 defect positions): 4.1 min on 16 vCPUs (AMD EPYC).", "r²SCAN relaxation in a fixed cell, 7 runs (9 k-points): from 27 s (87 atoms, 6 steps) to 38 s (87 atoms, spin-polarised, 2 steps) on 16 vCPUs (AMD EPYC), summing to 3.9 min.", "r²SCAN single point, 11 runs: from 26 s (88 atoms, 16 k-points) to 66 s (87 atoms, 9 k-points, spin-polarised) on 16 vCPUs (AMD EPYC), summing to 7.9 min.", "r²SCAN single point, 2 runs (22 atoms): 10 s (36 k-points) and 14 s (4×4×4 k-mesh) on 4 vCPUs (AMD EPYC).", "Together these used 4.3 vCPU-hours.", "Its runs, timed or not, include those on the perfect crystal, but not any shared ones behind its element's energy."]}}